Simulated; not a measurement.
{"formula": "Fe4Ni5", "space_group": "Immm", "property": "plasma frequency and Fermi velocity", "method": {"name": "r²SCAN", "program": "The DFT code and BoltzTraP2 26.3.1", "known_error": "In our tests on 28 metals, its plasma frequencies missed the measured ones by 13% in the median and were mostly too high, most of all in the magnets Fe and FeSn, at 1.7 and 2.6 times the measured."}, "notes": ["BoltzTraP2 interpolated the bands from 6422 irreducible k-points. The sums over the Fermi surface are at 300 K, without spin–orbit coupling. The plasma frequency is Drude's, unscreened. All electrons are taken to have one mean free path λ, which isn't calculated. Correlations that make electrons heavier are left out.", "These are the figures of the magnetic order that is given, and can change much with that order.", "The remaining notes are on the crystal's structure and ground state.", "r²SCAN puts the magnetic metals Cr, Fe and Co too low in energy beside many of their compounds, so one that has been made can seem unstable, most of all where that element is among its competing phases.", "r²SCAN can give a metal moments that are too large, or that the real one lacks, and can choose the wrong order."], "caution": "The crystal's structure or ground state is in some doubt; see the notes after the results.", "values": {"plasma_frequency_eV": 6.01, "rms_fermi_velocity_1e5_m_per_s": 4.81, "resistivity_times_mean_free_path_1e-16_ohm_m2": 9.7, "lowest_plasma_frequency_eV": 5.96, "highest_plasma_frequency_eV": 6.08, "resistivity_times_mean_free_path_along_best_axis_1e-16_ohm_m2": 8.11, "resistivity_times_mean_free_path_along_worst_axis_1e-16_ohm_m2": 10.9, "spin_polarisation_of_current_percent": 81}, "structure": {"cell": {"a": 2.599, "b": 8.678, "c": 8.961}, "sites": [["Fe", "8l", 0, 0.3461, 0.318], ["Ni", "2a", 0, 0, 0], ["Ni", "4g", 0, 0.3004, 0], ["Ni", "4i", 0, 0, 0.3625]], "relaxed_in": "r²SCAN", "starting_structure": "a calculated one from the Alexandria database"}, "ground_state": {"method": "r²SCAN", "program": "dft", "energy_above_hull_meV_per_atom": 88, "magnetic_order": "ferromagnetic"}, "notes_on_the_results": {"notes": ["The plasma frequency is 6.08 eV along a, 5.98 along b and 5.96 along c, with a root mean square of 6.01.", "The resistivity times λ is 8.11 × 10⁻¹⁶ Ω m² along a, 10.6 along b and 10.9 along c, with a harmonic mean of 9.70.", "The mean plasma frequency is 5.71 eV for the majority spin and 1.86 eV for the minority spin, which add in squares. In these sums the two spins have 0.14 and 0.54 states per eV and atom, with root-mean-square velocities of 10.2 and 1.67 × 10⁵ m/s. With one relaxation time, the current's spin polarisation is 81%, in favour of the majority spin.", "The remaining notes are on the crystal's structure and ground state.", "Another structure of this formula, one from Alexandria in space group I4/mmm, lies 58 meV per atom below the crystal."]}, "run_times": {"this_property": ["r²SCAN single point with band energies, 31 runs (9 atoms, 1,029 k-points, spin-polarised): from 19 s (bands at 401 k-points) to 37 s (bands at 320 k-points) on 16 vCPUs (AMD EPYC), summing to 13 min.", "BoltzTraP2, band interpolation and Boltzmann transport, 4 runs (9 atoms, 18 bands): from 33 s (350 irreducible k-points) to 61 s (2,236 irreducible k-points) on 4 vCPUs (AMD EPYC), summing to 2.7 min.", "BoltzTraP2, band interpolation and Boltzmann transport (9 atoms, 18 bands, 6,422 irreducible k-points): 3.5 min on 32 vCPUs (AMD EPYC).", "Together these used 5.5 vCPU-hours."]}}